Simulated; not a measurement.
{"formula": "Cs2NaBiF6", "space_group": "Fm-3m", "property": "surface energy and band edges", "of": {"face": "(1 1 0)", "termination": "half a plane of F, with Cs2NaBiF2 at 1.60 Å beneath it as cut"}, "method": {"name": "r²SCAN on a slab, with HSE06 for the band edges that are marked so", "program": "dft", "known_error": "In our tests on ten faces, ionisation energies were on average 0.4 eV off in HSE06 and 0.8 in r²SCAN, and up to 1.1 and 1.7 too low (MgO), and seven faces' affinities 0.3 and 0.4 eV off on average, and up to 0.9 and 1.2; the surface energy is untested."}, "notes": ["The band edges are the crystal's own, and leave out the face's states in the gap.", "The cut leaves half of one plane on each side, and a face that ends in a whole plane can have very different values.", "The cut breaks 20.3 Cs–F (3.24 Å) and 6.8 Na–F (2.31 Å) bonds per nm², for the two new faces together.", "The slab is bare and stoichiometric. A learned potential (PET-OMat) chose its cut and starting positions, from which r²SCAN relaxed it, with its middle held. A reconstruction may have been missed.", "The remaining notes are on the crystal's structure and ground state.", "Without spin–orbit coupling, the gap in r²SCAN of a compound of Pb, Bi or Po can be far wider than the real one, as it is in PbTe and Bi₂Te₃.", "With spin–orbit coupling a gap in r²SCAN is usually too narrow, so it needn't be nearer the real one than the gap without."], "caution": "Some of these results are doubtful; see the notes after them.", "values": {"surface_energy_J_per_m2": 0.36, "ionisation_energy_eV": 6.88, "electron_affinity_eV": 1.32, "ionisation_energy_hse06_eV": 7.58, "electron_affinity_hse06_eV": 1.13, "gap_at_face_eV": 5.01, "filled_surface_states_above_valence_top_eV": 0.39, "empty_surface_states_below_conduction_bottom_eV": 0.16, "tensile_surface_stress_averaged_over_directions_N_per_m": -0.1, "outer_atoms_move_out_from_slab_middle_A": {"F": -0.16}}, "structure": {"cell": {"a": 9.154}, "sites": [["Cs", "8c", 0.25, 0.25, 0.25], ["Na", "4a", 0, 0, 0], ["Bi", "4b", 0.5, 0.5, 0.5], ["F", "24e", 0.2524, 0, 0]], "relaxed_in": "r²SCAN", "starting_structure": "a measured one from the Crystallography Open Database", "slab": {"atoms": 60, "thickness_A": 19.4, "surface_cell": {"a": 6.47, "b": 9.15, "gamma": 90.0}}}, "ground_state": {"method": "r²SCAN", "program": "dft", "energy_above_hull_meV_per_atom": 0, "magnetic_order": "none"}, "notes_on_the_results": {"notes": ["The lowest of the face's empty states lies only 1.49 eV under the vacuum level, and so may reach well outside the face.", "The values leave out spin–orbit coupling, which takes the crystal's gap from 5.56 to 4.33 eV, and can move both band edges."]}, "run_times": {"this_property": ["The learned potential PET-OMat, first guess at the structure, which DFT may not use (10 atoms): 7 s on 4 vCPUs (Intel Xeon).", "The learned potential PET-OMat, screening and relaxations of candidate slabs, 3 runs (at most 128 atoms): from 69 s (1 face) to 4.9 min (8 faces) on 16 vCPUs (AMD EPYC), summing to 8.2 min.", "r²SCAN single point, 8 runs (cell with vacuum): from 20 s (40 atoms, 12 k-points) to 45 s (60 atoms, 12 k-points) on 16 vCPUs, summing to 4.4 min.", "r²SCAN single point, 8 runs: from 7 s (10 atoms, 96 k-points) to 69 s (30 atoms, 16 k-points, cell with vacuum) on 4 vCPUs (Intel Xeon), summing to 4.1 min.", "r²SCAN relaxation in a fixed cell, 8 runs (cell with vacuum): from 10 s (30 atoms, 9 k-points, 5 steps) to 92 s (40 atoms, 6 k-points, 6 steps) on 16 vCPUs, summing to 6.0 min.", "r²SCAN single point with band energies, 4 runs (cell with vacuum): from 48 s (50 atoms, 16 k-points, bands at 16 k-points) to 96 s (80 atoms, 8 k-points, bands at 14 k-points) on 16 vCPUs (Intel Xeon), summing to 4.5 min.", "r²SCAN single point with band energies, 2 runs (10 atoms, bands at 1 k-point): 3 s (3×3×3 k-mesh) and 4 s (4×4×4 k-mesh) on 4 vCPUs (Intel Xeon).", "HSE06 single point with band energies (10 atoms, 3×3×3 k-mesh, bands at 3 k-points): 13 s on 16 vCPUs (Intel Xeon).", "HSE06 single point, 4 runs (4 k-points, cell with vacuum): from 18 s (30 atoms) to 1.8 min (60 atoms) on 16 vCPUs, summing to 3.2 min.", "Together these used 7.4 vCPU-hours.", "These runs were for 4 cuts of its faces together."]}}